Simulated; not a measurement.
{"film": "amorphous In–Ga oxide (In:Ga = 3:1)", "defect": "one added H", "method": "Plane-wave PAW DFT in VASP 6.6.1, with the potentials In_d, Ga_d_GW, Zn, O and H, at 450 eV, in a periodic amorphous cell of about 72 metal atoms, made self-consistent at the one k-point (¼, ¼, ¼). Each run begins with a rough one in PBEsol, which in a charged cell gives a BRMIX warning, as it starts from neutral atoms. Every run is a single point at a structure that r²SCAN relaxed in our DFT code, in a cell that a learned potential had quenched. A defect's structure is a minimum from a search about one site. It needn't be the lowest there, nor its charge the stable one. The cell has one defect for about 100 O, and a uniform background cancels any charge. Its O are matched to the perfect film's by the least movement, which also names any vacant site, and a distance from the defect is from the nearest of that site and its H. r²SCAN and LAK are meta-GGAs, and HSE06 is a screened hybrid. A quadrupole coupling, as NMR sees it, is C_Q = eQV_zz/h, where V_zz is the largest principal value in size of the electric field gradient at the nucleus, with the atoms at rest and no spin. η is that tensor's asymmetry, from 0 to 1, and near 1 the sign of C_Q means little. Q is 2.85783 for ²H, −25.58 for ¹⁷O, 772 for ¹¹⁵In, 107 for ⁷¹Ga and 122 for ⁶⁷Zn, in mb (Pyykkö, Mol. Phys. 116, 1328, 2018), the last good to 8%. The cores are frozen, so their polarisation is left out. The atoms described are any H, any hydroxyl's O, the nearest metal to any H on metal and, where electrons are trapped, the nearby metal or pair of metals whose spheres gain most s electrons in r²SCAN. Beside an H, those must also match the metals that hold the electrons in our DFT code. If that leaves no O or no metal, the most changed one is added, which is that within 4 Å whose 1s level the defect moves most, up or down. In, Ga and Zn count as bonded to O within 2.65, 2.35 and 2.5 Å, and to H within 2.45, 2.2 and 2.25, and H to O within 1.3.", "film's_making": "The film is modelled by 8 cubic, periodic and stoichiometric cells of 180 atoms, with no surface and no hydrogen of their own. A learned potential cooled each from a melt, at 10 K/ps from 1,900 to 700 K, at no pressure. r²SCAN relaxed the cells to zero pressure, though a cube keeps a shear stress of about 1 GPa, and aged them: it put a vacancy (neutral, and +2) or a proton at each O, or a hydride beside each metal atom, relaxed, undid that and relaxed again, and kept any form that was over 0.04 eV lower with no O–O or metal–metal bond. A wider search can still find lower ones. A sputtered or ALD film isn't made so, and its structure may differ.", "known_errors": "Against PySCF's r²SCAN with all electrons in 11 small molecules, the gradients at In, Ga and Zn were on average 10 to 12% too small with the usual potentials, and 2 to 4% with semicore ones, which free the next s and p shells. With either they were about 4% too small at O, and 3% too large at H. In four cells of amorphous InGaZnO₄, semicore potentials raised In's by 10%, Ga's by 9% and Zn's by 4%. No value here is corrected for that. In five defects' cells with the usual potentials, a cutoff of 600 eV or four k-points moved an element's in r²SCAN by under 1% on average. No larger cell was tried, and no second code has repeated a film.", "lab_check": "Against seven measured couplings of Zn, Ga and O in crystalline oxides and hydroxides, r²SCAN's median miss was 20%, which misses our bar of 15%, LAK's 20% and HSE06's 18%. r²SCAN's were 20 to 26% too small at three Ga, 43% at the one Zn, and up to 17% too large at three O. With semicore potentials, which we tried afterwards, its median miss was 18%. We found none at In or H, or in a film.", "series": "Quadrupole couplings: added H atoms in amorphous In–Ga oxide (In:Ga = 3:1)", "cell": {"name": "cell 3, site 142", "atoms_with_no_defect": "In54 Ga18 O108", "side_Å": 13.35, "film's_density_g/cm³": 6.51}, "charge": "−1", "hydrogen_is": "a hydroxyl", "atoms_within_4_Å_of_the_defect_or_described_below,_by_their_numbers_in_this_cell,_xyz_in_Å": "H 180: 0.00 0.00 0.00; O 168: 0.06 0.00 0.97; O 169: 0.10 2.53 -0.27; In 46: 0.91 1.83 1.68; O 106: -1.82 -1.81 0.83; O 139: 1.86 0.79 -1.85; Ga 70: -1.63 2.12 -0.69; O 142: -1.26 1.11 -2.20; Ga 64: -0.09 -2.51 1.31; In 11: -1.95 0.00 2.10; O 151: -2.70 1.07 0.36; Ga 68: 2.96 0.36 -0.34; O 176: 2.83 -1.20 0.55; Ga 56: 0.46 1.82 -2.52; O 143: 2.82 1.79 0.78; In 0: 1.95 -1.24 2.66; O 79: -0.90 1.82 2.88; In 49: -3.41 -0.71 -0.79; O 94: 0.66 -3.67 0.11; O 104: 0.35 -1.82 -3.26", "about_this_form": ["In r²SCAN this form's highest filled level lies over the conduction edge or within 0.3 eV of it, so in a larger cell the band may take its electrons.", "Its H is bonded as at charge +1, and metals nearby trap the two further electrons. Except in Ga-rich films with no In, such forms nearly always lie over their site's form at +1 in HSE06, even with the Fermi level at the conduction edge."], "nuclei": [{"nucleus": "²H of atom 180", "is": "a hydroxyl's H", "neighbours_(and_how_many_O_each_metal_has)": "nearest O at 0.968 and 2.55 Å; its O has In at 2.14 Å (6 O), In at 2.31 Å (6 O)", "C_Q_MHz": {"r²SCAN": 0.298, "LAK": 0.299, "HSE06": 0.3}, "η": {"r²SCAN": 0.01, "LAK": 0.01, "HSE06": 0.02}}, {"nucleus": "¹⁷O of atom 168", "is": "a hydroxyl's O", "neighbours_(and_how_many_O_each_metal_has)": "In at 2.14 Å (6 O), In at 2.31 Å (6 O); H at 0.968 Å", "from_the_defect_Å": 0.97, "in_the_perfect_film": "Ga at 1.92 Å (4 O), In at 2.15 Å (5 O), In at 2.37 Å (6 O), In at 2.42 Å (6 O)", "moved_from_there_Å": 0.91, "in_the_perfect_film_in_r²SCAN": {"C_Q_MHz": 4.85, "η": 0.47}, "C_Q_MHz": {"r²SCAN": -7.34, "LAK": -7.72, "HSE06": -7.36}, "η": {"r²SCAN": 0.32, "LAK": 0.29, "HSE06": 0.37}}, {"nucleus": "¹¹⁵In of atom 0", "is": "a metal with a share of the trapped electrons", "neighbours": "O at 2.09, 2.26, 2.29 and 2.35 Å; nearest metal Ga at 2.75 Å", "from_the_defect_Å": 3.53, "in_the_perfect_film": "O at 2.05, 2.14, 2.15, 2.19 and 2.19 Å; nearest metal Ga at 3.11 Å", "moved_from_there_Å": 0.36, "s_electrons_gained_in_r²SCAN": 0.14, "in_the_perfect_film_in_r²SCAN": {"C_Q_MHz": 268, "η": 0.67}, "C_Q_MHz": {"r²SCAN": -290, "LAK": -309, "HSE06": -318}, "η": {"r²SCAN": 0.92, "LAK": 0.84, "HSE06": 0.88}}, {"nucleus": "⁷¹Ga of atom 64", "is": "a metal with a share of the trapped electrons", "neighbours": "O at 1.83, 1.91 and 1.93 Å; nearest metal In at 2.75 Å", "from_the_defect_Å": 2.83, "in_the_perfect_film": "O at 1.80, 1.87, 1.91 and 1.92 Å; nearest metal In at 3.09 Å", "moved_from_there_Å": 0.36, "s_electrons_gained_in_r²SCAN": 0.07, "in_the_perfect_film_in_r²SCAN": {"C_Q_MHz": -24.7, "η": 0.1}, "C_Q_MHz": {"r²SCAN": -14.5, "LAK": 14.1, "HSE06": -14.3}, "η": {"r²SCAN": 0.87, "LAK": 0.91, "HSE06": 0.92}}], "other_atoms_within_4_Å": {"columns": "the atom (and its neighbours), its distance from the defect in Å, C_Q in MHz in the perfect film in r²SCAN, the same here in r²SCAN, LAK and HSE06, and η here in r²SCAN", "rows": ["O 169 (In2Ga) 2.55 1.58 -1.39 -1.36 -1.44 0.38", "In 46 (6 O) 2.65 198 -101 -101 -108 0.96", "O 106 (In3Ga) 2.70 -2.47 2.76 -2.51 2.93 0.93", "O 139 (InGa2) 2.74 -3.98 -3.84 -3.63 -3.97 0.78", "Ga 70 (4 O) 2.76 14.4 18.3 18.4 19.1 0.10", "O 142 (InGa2) 2.77 3.83 3.49 3.25 3.66 0.73", "In 11 (6 O) 2.87 147 130 128 139 0.71", "O 151 (In3Ga) 2.93 -1.82 2.22 2.15 2.28 0.76", "Ga 68 (4 O) 3.00 21.1 22.6 22.7 23.6 0.36", "O 176 (In2Ga) 3.13 5.02 4.53 4.17 4.75 0.49", "Ga 56 (4 O) 3.15 22.6 22.5 22.8 23.2 0.84", "O 143 (In2Ga) 3.43 4.14 4.05 3.74 4.23 0.91", "O 79 (In4) 3.53 -2.32 -2.21 -2.03 -2.37 0.04", "In 49 (6 O) 3.58 -280 -273 -270 -288 0.47", "O 94 (In2Ga) 3.73 5.94 5.68 5.27 5.93 0.61", "O 104 (In2Ga) 3.75 5.23 5.14 4.71 5.36 0.36"]}, "run_times": ["r²SCAN ground state, with core levels and field gradients, in VASP, 2 runs (180 to 181 atoms): 518 to 660 s each on 16 vCPUs (Intel Xeon).", "LAK ground state, with core levels and field gradients, in VASP (181 atoms): 814 s on 16 vCPUs (Intel Xeon).", "HSE06 ground state, with core levels and field gradients, in VASP (181 atoms): 3,591 s on 16 vCPUs (Intel Xeon)."]}